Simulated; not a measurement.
{"material": "amorphous Sr₀.₆Hf₀.₄O₁.₄ on Si", "family": "amorphous insulators on silicon, germanium and other cubic channels", "design": {"channel": "Si", "host": "Sr", "guest": "Hf", "share": 0.4, "nitrogen": 0}, "what": "one periodic stack of amorphous Sr₀.₆Hf₀.₄O₁.₄ and Si(001), with two interfaces", "formula": "Hf18Sr27O79Si88", "method": "A stack is periodic, with two abrupt interfaces on Si(001), and has no native oxide, interlayer, hydrogen or fixed charge. The insulator has just enough extra anions to take the electrons of the faces' cut bonds. The insulator was melted and quenched between the faces by the learned potential PET-MAD, with every mass set to 25 u, under restraints that keep the channel whole, its back bonds free of anions, the anions apart and the film unpolarised. Then r²SCAN relaxed it for up to about eight steps at one k-point, with the channel's inner planes held, and lined up the two sides by the potentials at their atoms. The insulator's edges are medians over 6 cells of the glass alone, which PET-MAD quenched and r²SCAN relaxed. They are from PBE0 with 1/ε∞ of exact exchange, in one snapshot of PET-MAD's zero-point and 300 K vibrations. The channel's edges are HSE06's at r²SCAN's lattice, with the valence edge raised as spin–orbit coupling raises r²SCAN's. The code is our DFT code, but for the channel's lattice and spin–orbit shift and the glass's ε∞, which are VASP's.", "check_against_measurements": {"summary": "This method failed its check, against internal photoemission from one group on 12 channels and photoemission from seven groups on silicon. Between channels, a change in the insulator's conduction edge over the channel's valence edge was 0.68 eV off (root mean square), where 0.5 was allowed and predicting no change gives 0.70. A change of insulator was 0.69 eV off for electrons, against 0.64, and 0.87 for holes, against 0.92. Without silica, both were about twice as far off as predicting no change. Against internal photoemission, the conduction edges of insulators other than silica lay 0.5 eV too low on silicon, on average, and 0.5 eV too high on germanium. Barriers for holes were 0.7 eV too high on average, and Al₂O₃'s and HfO₂'s on silicon 0.9 to 2.3 eV too high. Nine of the alloy channels weren't compared, SiGe among them. The channel's gap, which the barrier for electrons subtracts, is unchecked, as are the density, the permittivity and the bonds.", "properties": {}}, "caveats": ["The potential feels no long-range field, and it sets where the ions near the interface end up, and so the interface's dipole. Melting eight pairs again in r²SCAN moved their mean barriers by up to 0.7 eV, and the standard errors leave that out.", "A stack has a gap if r²SCAN gives it over 0.3 eV at its one k-point. The others are averaged in, and the mean is unsound if they are the majority.", "By our own rule, a cell is partly crystallised if its cations' strongest Bragg peak is over half a perfect crystal's. Glassy ones have 0.15 to 0.4 of it, and some lie between.", "The hybrid's gaps of these glasses can miss those of real films by about 2 eV either way. Silica's is 9.9 eV against a measured 8.9 (Afanas'ev and Stesmans, 2000)."], "this_stack": {"electron_barrier_ev": 1.043, "hole_barrier_ev": 3.41, "r2scan_gap_at_one_k_point_ev": 1.205}, "mean_of_all_stacks": {"electron_barrier_ev": 1.389, "hole_barrier_ev": 3.064, "percent_with_a_gap": 100.0}, "partly_crystallised": false, "strongest_bragg_peak_of_the_cations": 0.355, "mean_atom_of_the_channel_faces": {"bonds_to_insulator_anions": 2.062, "bonds_to_insulator_cations": 0.0, "bonds_along_the_face": 0.0, "share_with_under_four_bonds": 0.0}, "largest_force_left_ev_angstrom": 0.182, "quench_ps": 13.8, "structure_from_learned_potential": {"lattice_angstrom": [[10.88, 0.0, 0.0], [0.0, 10.88, 0.0], [0.0, 0.0, 33.274]], "sites_fractional": [["Si", 0.9735, 0.9829, 0.4041], ["Si", 0.2725, 0.2592, 0.4133], ["Si", 0.0193, 0.51, 0.414], ["Si", 0.2298, 0.7231, 0.4103], ["Si", 0.5182, 0.0175, 0.4066], ["Si", 0.7305, 0.2248, 0.4069], ["Si", 0.4748, 0.476, 0.4097], ["Si", 0.7666, 0.7611, 0.4059], ["Si", 0.1251, 0.3674, 0.3723], ["Si", 0.375, 0.1258, 0.3676], ["Si", 0.1268, 0.8718, 0.3696], ["Si", 0.3691, 0.6171, 0.3682], ["Si", 0.6208, 0.3718, 0.3686], ["Si", 0.8681, 0.1227, 0.3644], ["Si", 0.6215, 0.8695, 0.3671], ["Si", 0.8773, 0.6138, 0.3696], ["Si", 0.0002, 0.2505, 0.3279], ["Si", 0.2492, 0.9984, 0.3279], ["Si", 0.9994, 0.7468, 0.328], ["Si", 0.2439, 0.4939, 0.3276], ["Si", 0.4985, 0.2496, 0.3263], ["Si", 0.745, 0.9952, 0.3253], ["Si", 0.4946, 0.7449, 0.3275], ["Si", 0.7479, 0.4966, 0.3279], ["Si", 0.125, 0.125, 0.2861], ["Si", 0.375, 0.375, 0.2861], ["Si", 0.125, 0.625, 0.2861], ["Si", 0.375, 0.875, 0.2861], ["Si", 0.625, 0.125, 0.2861], ["Si", 0.875, 0.375, 0.2861], ["Si", 0.625, 0.625, 0.2861], ["Si", 0.875, 0.875, 0.2861], ["Si", 0.0, 0.0, 0.2452], ["Si", 0.25, 0.25, 0.2452], ["Si", 0.0, 0.5, 0.2452], ["Si", 0.25, 0.75, 0.2452], ["Si", 0.5, 0.0, 0.2452], ["Si", 0.75, 0.25, 0.2452], ["Si", 0.5, 0.5, 0.2452], ["Si", 0.75, 0.75, 0.2452], ["Si", 0.125, 0.375, 0.2044], ["Si", 0.375, 0.125, 0.2044], ["Si", 0.125, 0.875, 0.2044], ["Si", 0.375, 0.625, 0.2044], ["Si", 0.625, 0.375, 0.2044], ["Si", 0.875, 0.125, 0.2044], ["Si", 0.625, 0.875, 0.2044], ["Si", 0.875, 0.625, 0.2044], ["Si", 0.0, 0.25, 0.1635], ["Si", 0.25, 0.0, 0.1635], ["Si", 0.0, 0.75, 0.1635], ["Si", 0.25, 0.5, 0.1635], ["Si", 0.5, 0.25, 0.1635], ["Si", 0.75, 0.0, 0.1635], ["Si", 0.5, 0.75, 0.1635], ["Si", 0.75, 0.5, 0.1635], ["Si", 0.125, 0.125, 0.1226], ["Si", 0.375, 0.375, 0.1226], ["Si", 0.125, 0.625, 0.1226], ["Si", 0.375, 0.875, 0.1226], ["Si", 0.625, 0.125, 0.1226], ["Si", 0.875, 0.375, 0.1226], ["Si", 0.625, 0.625, 0.1226], ["Si", 0.875, 0.875, 0.1226], ["Si", 0.0015, 0.9997, 0.0809], ["Si", 0.2446, 0.2554, 0.0828], ["Si", 0.9962, 0.5042, 0.0797], ["Si", 0.241, 0.7588, 0.0807], ["Si", 0.499, 0.0027, 0.0808], ["Si", 0.7513, 0.249, 0.0806], ["Si", 0.498, 0.5017, 0.0825], ["Si", 0.7493, 0.7517, 0.0809], ["Si", 0.1167, 0.3713, 0.0393], ["Si", 0.3725, 0.1359, 0.043], ["Si", 0.1206, 0.8818, 0.0358], ["Si", 0.3684, 0.6298, 0.0434], ["Si", 0.6256, 0.3779, 0.0415], ["Si", 0.8761, 0.1224, 0.0391], ["Si", 0.6238, 0.878, 0.0393], ["Si", 0.8792, 0.6376, 0.0373], ["Si", 0.0165, 0.2244, 0.9961], ["Si", 0.2426, 0.0342, 0.9983], ["Si", 0.9706, 0.782, 0.9855], ["Si", 0.2649, 0.4836, 0.004], ["Si", 0.4749, 0.2787, 0.002], ["Si", 0.7634, 0.9867, 0.9973], ["Si", 0.5073, 0.7341, 0.0017], ["Si", 0.7254, 0.5263, 0.0016], ["O", 0.3911, 0.2201, 0.7051], ["O", 0.8637, 0.8857, 0.9793], ["O", 0.6869, 0.6762, 0.7114], ["O", 0.1687, 0.5324, 0.6658], ["Sr", 0.5932, 0.3805, 0.8426], ["O", 0.4666, 0.4737, 0.7887], ["Sr", 0.6589, 0.5267, 0.6518], ["Hf", 0.2601, 0.564, 0.6142], ["O", 0.4311, 0.0032, 0.7595], ["O", 0.1785, 0.706, 0.8822], ["O", 0.3874, 0.4504, 0.8731], ["O", 0.6326, 0.0691, 0.522], ["O", 0.5203, 0.9086, 0.6119], ["O", 0.9499, 0.2304, 0.7858], ["Sr", 0.7855, 0.3153, 0.7393], ["O", 0.1365, 0.3789, 0.8301], ["Sr", 0.1378, 0.3206, 0.9076], ["Sr", 0.4706, 0.176, 0.4845], ["O", 0.983, 0.184, 0.6237], ["O", 0.9613, 0.2711, 0.9541], ["O", 0.87, 0.8722, 0.4117], ["O", 0.6071, 0.3514, 0.5151], ["O", 0.7259, 0.1976, 0.6832], ["Hf", 0.3043, 0.4589, 0.8222], ["Sr", 0.5649, 0.0514, 0.8203], ["O", 0.2068, 0.8841, 0.7298], ["O", 0.2773, 0.3825, 0.6062], ["Sr", 0.3621, 0.8132, 0.7879], ["Hf", 0.9753, 0.5621, 0.6485], ["Sr", 0.925, 0.4456, 0.8216], ["O", 0.4846, 0.1941, 0.5741], ["O", 0.6854, 0.3466, 0.6046], ["O", 0.4598, 0.5881, 0.6237], ["Sr", 0.1496, 0.6198, 0.5004], ["O", 0.7969, 0.28, 0.4457], ["O", 0.8329, 0.6334, 0.6232], ["Sr", 0.5013, 0.761, 0.4709], ["O", 0.6065, 0.2433, 0.781], ["O", 0.982, 0.4696, 0.4594], ["Hf", 0.8245, 0.5632, 0.906], ["Sr", 0.2178, 0.9263, 0.8995], ["O", 0.7451, 0.4747, 0.9553], ["O", 0.6208, 0.1253, 0.4214], ["O", 0.6115, 0.6237, 0.992], ["O", 0.0093, 0.5061, 0.8989], ["O", 0.2908, 0.7605, 0.6247], ["O", 0.0852, 0.1007, 0.5382], ["O", 0.581, 0.7205, 0.7999], ["Hf", 0.5691, 0.5974, 0.7528], ["O", 0.271, 0.1623, 0.891], ["O", 0.7827, 0.4114, 0.8761], ["O", 0.5155, 0.2323, 0.9578], ["O", 0.2344, 0.198, 0.4557], ["Sr", 0.1776, 0.9489, 0.489], ["O", 0.564, 0.8008, 0.541], ["Hf", 0.1243, 0.2779, 0.7748], ["O", 0.1073, 0.4006, 0.7353], ["Sr", 0.5273, 0.1362, 0.6462], ["Sr", 0.9435, 0.753, 0.5726], ["O", 0.0777, 0.592, 0.5968], ["O", 0.5306, 0.5443, 0.4481], ["Sr", 0.6182, 0.8695, 0.9172], ["Sr", 0.7384, 0.2481, 0.9321], ["O", 0.1328, 0.1328, 0.9835], ["O", 0.6985, 0.0413, 0.9578], ["O", 0.2388, 0.6249, 0.8068], ["Sr", 0.1644, 0.303, 0.669], ["O", 0.6778, 0.6623, 0.8856], ["Sr", 0.2693, 0.1009, 0.585], ["O", 0.8563, 0.2174, 0.5416], ["O", 0.094, 0.8043, 0.9552], ["O", 0.3814, 0.3632, 0.4254], ["O", 0.8208, 0.9257, 0.556], ["O", 0.023, 0.7867, 0.5058], ["O", 0.5655, 0.1943, 0.878], ["O", 0.3797, 0.3935, 0.9887], ["O", 0.3264, 0.013, 0.9584], ["O", 0.9213, 0.6705, 0.9498], ["O", 0.3021, 0.0293, 0.6604], ["Hf", 0.0789, 0.7071, 0.8292], ["O", 0.7648, 0.5383, 0.7744], ["Hf", 0.3007, 0.0465, 0.7207], ["Sr", 0.7349, 0.4799, 0.4707], ["O", 0.5761, 0.4336, 0.7186], ["Hf", 0.3987, 0.7885, 0.5744], ["Hf", 0.643, 0.9514, 0.5669], ["O", 0.7312, 0.1017, 0.6024], ["Sr", 0.472, 0.547, 0.9316], ["O", 0.9758, 0.6828, 0.6956], ["Hf", 0.101, 0.6345, 0.9289], ["Hf", 0.6766, 0.2306, 0.5532], ["Sr", 0.9971, 0.237, 0.4825], ["Hf", 0.8148, 0.2519, 0.637], ["O", 0.4178, 0.6751, 0.7322], ["O", 0.1178, 0.8773, 0.8217], ["O", 0.0067, 0.6302, 0.7784], ["Sr", 0.1816, 0.615, 0.7317], ["O", 0.1463, 0.1336, 0.7372], ["O", 0.3231, 0.6274, 0.553], ["Sr", 0.4677, 0.4269, 0.5693], ["O", 0.9984, 0.0333, 0.4491], ["O", 0.8926, 0.4038, 0.6653], ["O", 0.2227, 0.5295, 0.9581], ["Sr", 0.8458, 0.8996, 0.485], ["Hf", 0.737, 0.7536, 0.8304], ["Sr", 0.1336, 0.8658, 0.659], ["O", 0.7109, 0.9117, 0.8514], ["O", 0.7257, 0.7273, 0.4515], ["Hf", 0.4712, 0.3126, 0.7498], ["O", 0.3158, 0.2983, 0.7857], ["O", 0.0313, 0.9326, 0.6029], ["Sr", 0.0074, 0.9809, 0.7706], ["O", 0.459, 0.9729, 0.4484], ["O", 0.2783, 0.7598, 0.4547], ["O", 0.1251, 0.6173, 0.4216], ["O", 0.4588, 0.7572, 0.9565], ["O", 0.8354, 0.8174, 0.7781], ["Hf", 0.4295, 0.1232, 0.9117], ["Sr", 0.4676, 0.7766, 0.6704], ["Hf", 0.854, 0.6738, 0.7431], ["O", 0.3189, 0.9197, 0.5459], ["O", 0.4421, 0.9646, 0.8819], ["O", 0.9022, 0.6731, 0.8534], ["Hf", 0.9473, 0.0702, 0.5758]]}, "structure_after_r2scan": {"lattice_angstrom": [[10.88, 0.0, 0.0], [0.0, 10.88, 0.0], [0.0, 0.0, 33.274]], "sites_fractional": [["Si", 0.9794, 0.9831, 0.4046], ["Si", 0.2791, 0.2623, 0.4131], ["Si", 0.0249, 0.5126, 0.4128], ["Si", 0.2367, 0.7229, 0.4072], ["Si", 0.5203, 0.0222, 0.4073], ["Si", 0.7358, 0.2245, 0.4075], ["Si", 0.4787, 0.4797, 0.4099], ["Si", 0.7724, 0.7635, 0.4063], ["Si", 0.1286, 0.3675, 0.3722], ["Si", 0.3786, 0.1278, 0.3675], ["Si", 0.1305, 0.8737, 0.369], ["Si", 0.3741, 0.6158, 0.3666], ["Si", 0.6252, 0.3729, 0.3695], ["Si", 0.872, 0.1219, 0.3649], ["Si", 0.6236, 0.8709, 0.3685], ["Si", 0.8801, 0.6159, 0.3694], ["Si", 0.0015, 0.251, 0.3278], ["Si", 0.2518, 0.0009, 0.3275], ["Si", 0.0013, 0.7487, 0.3277], ["Si", 0.2452, 0.494, 0.327], ["Si", 0.5015, 0.2521, 0.3265], ["Si", 0.7465, 0.9958, 0.3258], ["Si", 0.4977, 0.7474, 0.3273], ["Si", 0.7495, 0.4979, 0.3279], ["Si", 0.125, 0.125, 0.2861], ["Si", 0.375, 0.375, 0.2861], ["Si", 0.125, 0.625, 0.2861], ["Si", 0.375, 0.875, 0.2861], ["Si", 0.625, 0.125, 0.2861], ["Si", 0.875, 0.375, 0.2861], ["Si", 0.625, 0.625, 0.2861], ["Si", 0.875, 0.875, 0.2861], ["Si", 0.0, 0.0, 0.2452], ["Si", 0.25, 0.25, 0.2452], ["Si", 0.0, 0.5, 0.2452], ["Si", 0.25, 0.75, 0.2452], ["Si", 0.5, 0.0, 0.2452], ["Si", 0.75, 0.25, 0.2452], ["Si", 0.5, 0.5, 0.2452], ["Si", 0.75, 0.75, 0.2452], ["Si", 0.125, 0.375, 0.2044], ["Si", 0.375, 0.125, 0.2044], ["Si", 0.125, 0.875, 0.2044], ["Si", 0.375, 0.625, 0.2044], ["Si", 0.625, 0.375, 0.2044], ["Si", 0.875, 0.125, 0.2044], ["Si", 0.625, 0.875, 0.2044], ["Si", 0.875, 0.625, 0.2044], ["Si", 0.0, 0.25, 0.1635], ["Si", 0.25, 0.0, 0.1635], ["Si", 0.0, 0.75, 0.1635], ["Si", 0.25, 0.5, 0.1635], ["Si", 0.5, 0.25, 0.1635], ["Si", 0.75, 0.0, 0.1635], ["Si", 0.5, 0.75, 0.1635], ["Si", 0.75, 0.5, 0.1635], ["Si", 0.125, 0.125, 0.1226], ["Si", 0.375, 0.375, 0.1226], ["Si", 0.125, 0.625, 0.1226], ["Si", 0.375, 0.875, 0.1226], ["Si", 0.625, 0.125, 0.1226], ["Si", 0.875, 0.375, 0.1226], ["Si", 0.625, 0.625, 0.1226], ["Si", 0.875, 0.875, 0.1226], ["Si", 0.0032, 0.9986, 0.0812], ["Si", 0.2458, 0.254, 0.0832], ["Si", 0.9961, 0.5039, 0.0802], ["Si", 0.2414, 0.7585, 0.0808], ["Si", 0.5002, 0.0015, 0.0814], ["Si", 0.7522, 0.2483, 0.0811], ["Si", 0.4987, 0.5009, 0.0828], ["Si", 0.7501, 0.7505, 0.081], ["Si", 0.1163, 0.3701, 0.0403], ["Si", 0.3747, 0.1338, 0.0438], ["Si", 0.1229, 0.8818, 0.0357], ["Si", 0.3692, 0.6289, 0.0438], ["Si", 0.6269, 0.3767, 0.0419], ["Si", 0.8765, 0.1212, 0.0399], ["Si", 0.6245, 0.878, 0.0396], ["Si", 0.8809, 0.6359, 0.0375], ["Si", 0.0182, 0.2219, 0.9973], ["Si", 0.2452, 0.0345, 0.9992], ["Si", 0.9758, 0.781, 0.9881], ["Si", 0.2665, 0.4801, 0.0058], ["Si", 0.4769, 0.2762, 0.0035], ["Si", 0.7669, 0.9843, 0.9979], ["Si", 0.5093, 0.7326, 0.0024], ["Si", 0.7269, 0.5257, 0.0028], ["O", 0.3976, 0.216, 0.7053], ["O", 0.866, 0.8824, 0.9801], ["O", 0.701, 0.6791, 0.7121], ["O", 0.1842, 0.5825, 0.6648], ["Sr", 0.6021, 0.3855, 0.8425], ["O", 0.4722, 0.4774, 0.7872], ["Sr", 0.6845, 0.544, 0.6491], ["Hf", 0.2699, 0.5772, 0.6105], ["O", 0.4411, 0.0017, 0.7648], ["O", 0.1857, 0.7027, 0.884], ["O", 0.3987, 0.4524, 0.8731], ["O", 0.6591, 0.0627, 0.5227], ["O", 0.5384, 0.9127, 0.6078], ["O", 0.9596, 0.2467, 0.7827], ["Sr", 0.791, 0.3208, 0.7381], ["O", 0.1452, 0.3803, 0.8286], ["Sr", 0.1396, 0.3179, 0.9109], ["Sr", 0.4829, 0.1766, 0.4876], ["O", 0.0001, 0.1966, 0.6251], ["O", 0.9625, 0.2678, 0.955], ["O", 0.8754, 0.8741, 0.4134], ["O", 0.6275, 0.3494, 0.5143], ["O", 0.7363, 0.201, 0.682], ["Hf", 0.3136, 0.4572, 0.8228], ["Sr", 0.5765, 0.0569, 0.8224], ["O", 0.213, 0.8841, 0.735], ["O", 0.3178, 0.4041, 0.6165], ["Sr", 0.3771, 0.8097, 0.7925], ["Hf", 0.9934, 0.5639, 0.6495], ["Sr", 0.9323, 0.4416, 0.8238], ["O", 0.5067, 0.1957, 0.5721], ["O", 0.7046, 0.3527, 0.6028], ["O", 0.5046, 0.6253, 0.6157], ["Sr", 0.1741, 0.6181, 0.4968], ["O", 0.8064, 0.2774, 0.446], ["O", 0.8662, 0.6541, 0.6236], ["Sr", 0.5122, 0.7707, 0.4712], ["O", 0.6132, 0.2476, 0.7801], ["O", 0.99, 0.4715, 0.4585], ["Hf", 0.8309, 0.5616, 0.9077], ["Sr", 0.2243, 0.9236, 0.901], ["O", 0.7483, 0.4738, 0.9565], ["O", 0.6238, 0.128, 0.4227], ["O", 0.6149, 0.6243, 0.9923], ["O", 0.0152, 0.5043, 0.8994], ["O", 0.3083, 0.7696, 0.6172], ["O", 0.1202, 0.0945, 0.5397], ["O", 0.5926, 0.7173, 0.8005], ["Hf", 0.5784, 0.6008, 0.7515], ["O", 0.2762, 0.1637, 0.8918], ["O", 0.7884, 0.409, 0.8777], ["O", 0.5176, 0.2311, 0.959], ["O", 0.2414, 0.2004, 0.4558], ["Sr", 0.2083, 0.9533, 0.4827], ["O", 0.6144, 0.7913, 0.5412], ["Hf", 0.1359, 0.284, 0.772], ["O", 0.1358, 0.4011, 0.7295], ["Sr", 0.5412, 0.1402, 0.6442], ["Sr", 0.9972, 0.7665, 0.5747], ["O", 0.0926, 0.5696, 0.5939], ["O", 0.5331, 0.5504, 0.4483], ["Sr", 0.6221, 0.8655, 0.9191], ["Sr", 0.7408, 0.2481, 0.9339], ["O", 0.1352, 0.132, 0.9839], ["O", 0.7026, 0.0395, 0.9581], ["O", 0.2499, 0.6251, 0.8087], ["Sr", 0.1956, 0.3022, 0.6665], ["O", 0.6864, 0.6614, 0.8862], ["Sr", 0.2929, 0.0196, 0.5867], ["O", 0.8814, 0.2132, 0.5437], ["O", 0.0972, 0.8024, 0.9559], ["O", 0.3845, 0.3682, 0.4262], ["O", 0.8614, 0.9326, 0.5601], ["O", 0.0534, 0.7885, 0.5067], ["O", 0.5691, 0.1995, 0.8788], ["O", 0.3792, 0.3885, 0.99], ["O", 0.3293, 0.0134, 0.9592], ["O", 0.9261, 0.6666, 0.9514], ["O", 0.3462, 0.992, 0.6676], ["Hf", 0.0877, 0.7044, 0.8316], ["O", 0.7715, 0.5341, 0.775], ["Hf", 0.318, 0.0411, 0.7247], ["Sr", 0.7425, 0.4824, 0.4669], ["O", 0.5817, 0.4379, 0.7167], ["Hf", 0.4504, 0.762, 0.5722], ["Hf", 0.6776, 0.9495, 0.5679], ["O", 0.7435, 0.1044, 0.6037], ["Sr", 0.4711, 0.5414, 0.9344], ["O", 0.9847, 0.6793, 0.6991], ["Hf", 0.1048, 0.6332, 0.9306], ["Hf", 0.6969, 0.2293, 0.5523], ["Sr", 0.0105, 0.2378, 0.4806], ["Hf", 0.8278, 0.2559, 0.6364], ["O", 0.4301, 0.6848, 0.7315], ["O", 0.1256, 0.8746, 0.8247], ["O", 0.016, 0.6216, 0.781], ["Sr", 0.1941, 0.6171, 0.7348], ["O", 0.161, 0.1316, 0.739], ["O", 0.3479, 0.609, 0.5516], ["Sr", 0.4896, 0.4258, 0.5701], ["O", 0.0106, 0.0306, 0.4498], ["O", 0.894, 0.4157, 0.6651], ["O", 0.2236, 0.5252, 0.9597], ["Sr", 0.8694, 0.8868, 0.4875], ["Hf", 0.7457, 0.7539, 0.8324], ["Sr", 0.1563, 0.8435, 0.6649], ["O", 0.7172, 0.9116, 0.8532], ["O", 0.7357, 0.7266, 0.4522], ["Hf", 0.4792, 0.3171, 0.749], ["O", 0.3267, 0.2977, 0.7859], ["O", 0.0802, 0.95, 0.6085], ["Sr", 0.0247, 0.9765, 0.7714], ["O", 0.4578, 0.9808, 0.4495], ["O", 0.2924, 0.7592, 0.4508], ["O", 0.1306, 0.6203, 0.4205], ["O", 0.46, 0.755, 0.957], ["O", 0.8485, 0.8153, 0.7804], ["Hf", 0.4344, 0.124, 0.9126], ["Sr", 0.4813, 0.7956, 0.6695], ["Hf", 0.8652, 0.6704, 0.7457], ["O", 0.3607, 0.8796, 0.5367], ["O", 0.4496, 0.9654, 0.8829], ["O", 0.9109, 0.6747, 0.8552], ["Hf", 0.9829, 0.0788, 0.577]]}, "definitions": "The barrier for holes is the channel's valence edge less the insulator's, and that for electrons is the insulator's conduction edge less the channel's. By our own rule, the glass's valence edge passes over one filled level for every 20 anions, which in oxides usually puts it 0.2 to 0.7 eV under the highest, and with nitrogen can put it further. Its conduction edge passes over up to as many empty levels that are spread over fewer than ten atoms.", "run_times": ["r²SCAN and HSE06 on the channel's crystal in our DFT code (8 atoms): 26 s on 16 vCPUs (Intel Xeon).", "melt, quench and vibrations of the glass with PET-MAD, 6 runs (101 atoms): 1,459 to 1,551 s each on 4 vCPUs (AMD EPYC).", "r²SCAN relaxation of the glass in our DFT code, 6 runs (101 atoms): 190 to 636 s each on 16 vCPUs (AMD EPYC, Intel Xeon).", "levels of the glass in our DFT code, once with HSE06 and twice with dielectric-dependent PBE0, 6 runs (101 atoms): 449 to 887 s each on 16 vCPUs (AMD EPYC, Intel Xeon).", "melt and quench of the insulator on the channel with PET-MAD, 10 runs (212 atoms): 566 to 1,265 s each on 16 vCPUs (AMD EPYC, Intel Xeon).", "r²SCAN relaxation of the stack in our DFT code, 10 runs (212 atoms): 195 to 474 s each on 16 vCPUs (AMD EPYC, Intel Xeon)."]}